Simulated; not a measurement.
{"property": "XPS core-level shifts at a defect", "host": "germanium", "formula": "Ge", "space_group": "Fd-3m", "defect": "Hg on a site of Ge", "symbol": "Hg_Ge(-2)", "charge": -2, "series": ["Core-level shifts of the host's atoms around a guest on a site of Ge in germanium"], "method": "Every value is calculated by DFT, and not measured, in the plane-wave PAW program VASP 6.6.1. The cell has 216 sites, on the measured lattice (at 298 K, doi:10.1107/S0021889875010965), with one mean-value k-point, a cutoff of 410 eV, a finer grid for the density than usual and the PAW files Ge_GW and Hg. The Ge that gets a hole has Ge_d_GW instead, whose d shell is in the valence, both with the hole and without, but not in the relaxation or the table of atoms. The start is the lowest state of this charge in an earlier search of many sites, shapes and spins, in r²SCAN and HSE06. Its relaxation is in the meta-GGA r²SCAN, as a closed shell. That state's bonds, charges and core levels are used to choose at most three atoms, within 5.5 Å of the defect. On that structure, r²SCAN, the screened hybrid HSE06 and the GGA PBEsol give each one's binding energy as the difference of two total energies (ΔSCF), without and with a whole core hole. Its electron leaves the cell, the valence electrons relax, and the atoms and the other core electrons are held. The hole has no spin, and there is no spin–orbit coupling. Such an energy holds a constant of the PAW file, so only its shift is given, from a reference in the same supercell. Our own code aligns each cell with the perfect one by its far atoms' core levels, and takes out the potential of a charged defect's images, as Kumagai and Oba's point charges (Phys. Rev. B 89, 195205) in the crystal's calculated static permittivity. Bader charges are from critic2, with the smooth valence density summed in the whole density's basins, so they can differ from all-electron ones. The warm-ups start from neutral atoms' density, which in a charged cell draws a harmless warning from VASP's mixer (BRMIX).", "definitions": "A positive shift is to a higher binding energy. It's that between two peaks of one sample, with one Fermi level, in the limit of few defects. A defect that moves the Fermi level also moves all the peaks together, which isn't counted. A charged defect's own potential is counted, with no screening by free carriers or by a nearby defect of the other sign. The initial-state part is from the Kohn–Sham core level in the ground state, and the screening part is the rest, which is negative where the electrons screen the hole better than at the reference. The final state is the one that an SCF with a closed shell reached, and there are no satellites, widths or intensities. Few atoms lie beside a dilute defect, so a shift doesn't show that its peak could be seen. A small v is a vacancy.", "lab_check": "This method missed its lab check, whose mark was a mean miss of 25%. On 36 shifts of a host's atom with one or two known bonds changed, r²SCAN's mean miss was 0.63 eV, or 56% of the measured shifts' mean size (59% in HSE06 and 52% in PBEsol). Of the 34 that were measured at 0.3 eV or more, it gave 33 the right sign and 1 almost no shift, but it gave the smaller shift of Si–H in silicon the wrong sign. All are lines of O, C, Si, Ge or As, so no metal's line was checked, and none was measured at a lone defect in a bulk crystal. They are of the same bond at a surface, at an interface or in a film, where its strain, screening and charge differ. Our shift was too large in 13 of the 14 where our defect was charged (mostly O–H), and too small in 15 of the 22 where it was neutral. On 6 shifts between two forms of a guest, mostly in heavily doped or implanted samples, r²SCAN's mean miss was 2.55 eV (89%), with every sign right. Most of that miss is from two shifts in SiO₂ between forms of opposite charge, which it made about 2.5 times too large.", "known_error": "In our tests in r²SCAN, a cell about twice as large moved 35 shifts at 16 charged defects by a mean 0.02 eV (1.5% of their mean size) and at most 0.08, and 12 shifts at 6 neutral ones by a mean 0.04 eV (6%) and at most 0.15, at a deep defect in silicon. A cutoff of 600 eV with harder PAW files for the light elements moved 20 shifts by a mean 0.01 eV (0.7%). Like atoms' core levels in the perfect cells differ by up to 0.04 eV, and mostly by under 0.01, so a shift of under 0.1 eV means little. Searching 47 defects again, with three times the random moves, found a state that was over 0.1 eV lower at 5 of their 154 stable charges (3%), all in oxides.", "notes": ["Hg's own line isn't given, as this defect is the reference for Hg's other forms in this crystal.", "With one k-point, atoms that should be alike beside a deep defect in silicon can differ in their places and shifts, and the most shifted of them is the one given. This host's narrow gap probably gives it the same error."], "lines": [{"line": "Ge 2p", "atom": "Ge2", "which": "the Ge whose bonds the defect changes most, or one of several such, which is on or near a site of its own, 2.5 Å from the nearest part of the defect", "neighbours_in_r²SCAN": "3 Ge at 2.42 to 2.43 Å and 1 Hg at 2.50 Å", "Bader_charge_in_r²SCAN_e": 0.06, "against": "the line of Ge in the perfect crystal", "shift_eV": {"r²SCAN": -0.95, "HSE06": -0.97, "PBEsol": -0.85}, "agreement_between_methods": "The three methods agree on the sign. They span 0.12 eV, or 13% of their mean size.", "parts_in_r²SCAN_eV": {"initial_state": -0.92, "screening": -0.03}, "alignment_and_images_included_in_r²SCAN_eV": -0.29, "reference_sites_in_r²SCAN": [{"neighbours": "4 Ge at 2.45 Å", "Bader_charge_e": 0.0}]}], "structure_in_r²SCAN": {"shape": "One Hg lies on a 4-fold site of Ge, with 4 Ge at 2.50 to 2.51 Å.", "largest_force_eV_per_Å": 0.03, "triplet_above_the_closed_shell_at_this_structure_and_k_point_eV": 0.5, "nearest_and_most_shifted_atoms": {"columns": "atom, x, y and z (Å from the defect's middle), Bader charge (e), and initial-state shift (eV; Ge 2p) from its own site in the perfect crystal, or for one of the defect's own atoms from its reference. The initial-state shifts of Ge are rough here, with the d shell frozen, which has moved them by up to 0.6 eV, or more than their size", "rows": ["Hg1 0.000 0.000 0.000 -0.35 –", "Ge2 1.436 1.435 1.459 +0.06 -1.01", "Ge3 -1.458 1.436 -1.437 +0.06 -1.01", "Ge4 1.438 -1.459 -1.435 +0.06 -1.01", "Ge5 -1.445 -1.448 1.447 +0.07 -0.95", "Ge6 2.833 2.830 0.045 +0.00 -0.49", "Ge7 -0.045 2.832 -2.834 +0.00 -0.49", "Ge8 2.834 -0.047 -2.834 +0.00 -0.49", "Ge9 -2.840 -0.039 2.842 +0.00 -0.49", "Ge10 -2.840 -2.843 0.037 +0.00 -0.49", "Ge11 -0.036 -2.843 2.843 +0.00 -0.49", "Ge12 0.037 2.842 2.850 +0.00 -0.49", "Ge13 -2.849 2.843 -0.036 +0.00 -0.49", "Ge14 2.844 0.035 2.850 +0.00 -0.49", "Ge15 -2.849 0.035 -2.844 +0.00 -0.49", "Ge16 0.038 -2.851 -2.843 +0.00 -0.49"]}, "primitive_cell_Å": ["0.0000 2.8289 -2.8289", "-2.8285 -2.8288 0.0000", "0.0000 2.8289 2.8289"], "supercell_matrix": [[3, 6, 3], [3, 0, 3], [3, 0, -3]], "nearest_image_Å": 17}, "run_times": ["r²SCAN relaxation in VASP, with core levels and a triplet's single point (216 atoms): 1,307 s on 16 vCPUs (AMD EPYC).", "r²SCAN relaxation of the perfect cell in VASP, with core levels (216 atoms): 403 s on 16 vCPUs (AMD EPYC).", "r²SCAN single point in VASP, and its Bader charges in critic2, 2 runs (216 atoms): 897 to 1,095 s each on 16 vCPUs (AMD EPYC, Intel Xeon).", "r²SCAN single points without a core hole and with each, in VASP, from a semilocal warm-up, 2 runs (216 atoms): 970 to 1,184 s each on 16 vCPUs (AMD EPYC).", "HSE06 single point without a core hole, in VASP, from a semilocal warm-up, 3 runs (216 atoms): 1,335 to 2,185 s each on 16 vCPUs (AMD EPYC, Intel Xeon).", "HSE06 single point with a core hole, in VASP, from a semilocal warm-up, 2 runs (216 atoms): 1,995 to 2,142 s each on 16 vCPUs (AMD EPYC).", "PBEsol single points without a core hole and with each, in VASP, from a semilocal warm-up, 2 runs (216 atoms): 340 to 379 s each on 16 vCPUs (AMD EPYC).", "PBEsol single point without a core hole, in VASP, from a semilocal warm-up (216 atoms): 180 s on 16 vCPUs (AMD EPYC)."]}